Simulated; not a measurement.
{"formula": "Rh2HfSn", "space_group": "Fm-3m", "property": "relaxed structure and formation energy", "method": {"name": "r²SCAN", "program": "dft", "known_error": "On alloys and other crystals with few anions or none in our tests, it missed measured formation enthalpies by 0.05 eV per atom and volumes by 1.5% on average. Its competing phases and elements may have used any of our builds. Put on one zero, their energies agreed within 0.13 meV per atom in nine of ten, but about one magnetic run in fifty ended in another state."}, "notes": ["A learned potential took the relaxation's first steps, and DFT finished it. No distortion of lower symmetry was looked for, except any that an order of spins or orbitals brings, so the crystal may be unstable against one.", "The values with spin–orbit coupling rest on a further run, with no atom moved. All the others leave it out.", "The hull is built from a list of measured and predicted phases of these elements, in the same method. Most of those were relaxed by a learned potential and then loosely by DFT, which in a few left the potential's cell as it was.", "In our tests the cohesive energies of 22 transition metals missed by 0.4 eV per atom on average, and a compound carries its elements' errors in proportion.", "The states at the Fermi level are averaged over about 0.1 eV.", "The formation energy is relative to fcc Rh, hcp Hf and grey Sn.", "The relaxed crystal is itself among the listed phases, one from the Materials Project.", "r²SCAN puts grey tin, the reference for Sn, about 0.1 eV per atom too far below white tin, the metal (against the real difference in Mehl et al., arXiv:2010.07168). So a metal's formation energy can be about 0.1 eV too high for each Sn atom, as our fit to measured intermetallics also finds, with a wide scatter. That changes its energy above the hull only where elemental Sn is a competing phase."], "caution": "Some of these results are doubtful; see the notes after them.", "values": {"formation_energy_eV_per_atom": -0.802, "energy_above_hull_meV_per_atom": 39, "cohesive_energy_eV_per_atom": 5.93, "band_gap_eV": 0.0, "states_at_fermi_level_per_eV_per_atom": 0.75, "unenhanced_sommerfeld_coefficient_mJ_per_K2_per_mol_of_atoms": 1.76, "density_g_per_cm3": 12.43, "volume_Å3_per_atom": 16.8, "magnetic_order": "none", "formation_energy_with_spin_orbit_eV_per_atom": -0.801, "band_gap_with_spin_orbit_eV": 0.0, "states_at_fermi_level_with_spin_orbit_per_eV_per_atom": 0.74, "dimensions_of_bonding": 3, "is_polar": false, "nearest_neighbours_Å": {"Rh–Hf": 2.79, "Rh–Sn": 2.79}, "neighbours": {"Rh": "4 Hf at 2.79 Å, 4 Sn at 2.79 Å and 6 Rh at 3.23 Å", "Hf": "8 Rh at 2.79 Å and 6 Sn at 3.23 Å", "Sn": "8 Rh at 2.79 Å and 6 Hf at 3.23 Å"}, "lowest_mixture_of_other_formulas": [{"formula": "Hf2Rh3Sn2", "space_group": "R3m", "share_of_atoms": 0.525, "formation_energy_eV_per_atom": -0.844, "structure_is_by_analogy": true}, {"formula": "Hf2Rh5Sn", "space_group": "Pbam", "share_of_atoms": 0.4, "formation_energy_eV_per_atom": -0.919, "structure_is_from": "Alexandria"}, {"formula": "RhSn2", "space_group": "Fm-3m", "share_of_atoms": 0.075, "formation_energy_eV_per_atom": -0.407, "structure_is_by_analogy": true}], "energy_above_that_mixture_meV_per_atom": 39}, "structure": {"cell": {"a": 6.454}, "sites": [["Rh", "8c", 0.25, 0.25, 0.25], ["Hf", "4a", 0, 0, 0], ["Sn", "4b", 0.5, 0.5, 0.5]], "relaxed_in": "r²SCAN", "before_relaxation": {"source": "a calculated one from the Open Quantum Materials Database", "space_group": "Fm-3m", "cell": {"a": 6.496}, "sites": [["Rh", "8c", 0.25, 0.25, 0.25], ["Hf", "4a", 0, 0, 0], ["Sn", "4b", 0.5, 0.5, 0.5]]}}, "notes_on_the_results": {"notes": ["In a separate calculation of its elastic constants at 0 K, a strain lowered the structure's energy, so it came out mechanically unstable. These values are for it undistorted.", "Another structure of this formula, one from OQMD in space group I4/mmm, lies 36 meV per atom below the crystal. That structure has a formation energy of −0.838 eV per atom and 16.7 Å³ per atom, and is listed with 4 atoms in its primitive cell. On its own mesh of k-points, that structure's gap is zero in r²SCAN.", "No lower state came from starting with parallel or opposed spins. The first, coarse run had moments, which died in the relaxation."]}, "run_times": {"relaxation_and_ground_state": ["The learned potential PET-MAD, first guess at the structure, which DFT may not use (4 atoms): 9 s on 4 vCPUs (AMD EPYC).", "r²SCAN single point, 10 runs: from 6 s (4 atoms, 8×8×8 k-mesh, light settings) to 23 s (8 atoms, 256 k-points, spin-polarised, light settings) on 4 vCPUs (Intel Xeon), summing to 2.3 min.", "r²SCAN relaxation, 3 runs (4 atoms, 4 steps): from 14 s (8×8×8 k-mesh, spin-polarised) to 22 s (15×15×15 k-mesh) on 4 vCPUs (Intel Xeon), summing to 51 s.", "r²SCAN single point with band energies (4 atoms, 9×9×9 k-mesh, bands at 132 k-points): 11 s on 4 vCPUs (Intel Xeon).", "r²SCAN single point with density of states (4 atoms, 13×13×13 k-mesh): 15 s on 4 vCPUs (Intel Xeon).", "r²SCAN+SOC single point with density of states (4 atoms, 13×13×13 k-mesh): 14 s on 16 vCPUs (Intel Xeon).", "Together these used 19 vCPU-minutes."]}}